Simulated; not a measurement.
{"material": "amorphous SiO₂/largely crystalline HfO₂ with an oxide layer of Cs, at 3.6×10¹⁴ cations/cm²", "family": "thinner and thicker dipole layers between amorphous silica and largely crystalline hafnia", "design": {"dopant": "Cs", "codopant": null, "share": 50, "cations": 4}, "added_cations_1e14_per_cm2": {"Cs": 3.63}, "method": "Learned potentials made this structure. NEP89 quenched the two films, and PET-MAD relaxed them, and then, with every mass set to 25 u, melted the middle of the stack at 5000 K, held it at 3200 K for 4.5 ps, cooled it to 1400 K in 9 ps and then to 100 K, and relaxed it. r²SCAN at 500 eV (PAW, Γ point, dipole correction) then relaxed it for up to 12 steps, towards 0.12 eV/Å. Atoms tagged 0 stayed where the potentials put them, and those tagged 2 moved as one body. The undoped stacks' and crystalline oxides' values were calculated beforehand in the DFT code, with the same PAW files. A threshold shift is the vacuum step of a blank, which is the same stack with a layer of HfO₂, less this stack's. The blank's layer has as many cations as this one. What HSE06 adds to the blank is taken from a blank with eight. No cell was tested for whether bonds still join the silica to the hafnia.", "check_against_measurements": "At this dose the method failed its check. With La, Al and Y, mean shifts from the blank were 0.165 V off, where predicting no shift gives 0.166, though the three came out in the measured order. From the stack with no layer, which wasn't the check's zero, they were 0.05 V off. The measured values were interpolated or scaled from other doses, and the other elements and quantities are unchecked at this one. No measured shift was compared for Cs.", "limits": "There is no silicon channel, gate metal or fixed charge, and the layer was put at the interface by hand. The potentials have no explicit long-range electrostatics. PET-MAD's energies favour large dipoles more than r²SCAN's do, so it probably exaggerates differences between layers. The slab's free faces can set its gap. The melt's height is fixed by an assumed volume for each oxide, which the added thickness mostly repeats.", "note": "This is one small glass. Its step scatters from glass to glass by 0.6 to 1.2 V, depending on the layer, so only the mean of many is a prediction. A state's shares are as the DFT code divides it among the atoms, and another division would give other shares.", "zero_of_the_shifts": "The blank only adds HfO₂ to HfO₂, which should shift nothing, yet its vacuum step lies 0.21 ± 0.05 V from that of the stack with no layer, for an unknown cause. So the zero of these shifts is unsure by about that much, and those from the blank were mostly more negative than the measured ones.", "threshold_shift_of_all_cells_V": {"mean": -1.535, "standard_error": 0.116, "cells": 126, "mean_from_the_stack_with_no_layer": -1.317}, "r2SCAN": {"vacuum_step_hafnia_less_silica_eV": 2.76, "slab_gap_eV": 1.704, "highest_filled_state_shares": {"Si": 0.0, "O": 0.95, "Hf": 0.04, "Cs": 0.0}, "lowest_empty_state_shares": {"Si": 0.22, "O": 0.73, "Hf": 0.0, "Cs": 0.05}, "threshold_shift_V": -4.695, "largest_force_left_eV_per_angstrom": 0.574, "dopants": {"Cs": {"effective_coordination_number": 6.06, "oxygen_bond_angstrom": 3.107, "share_of_its_oxygens_on_Si": 0.54, "share_of_its_oxygens_on_Hf": 0.54}}, "Si_O_Si_bridges": 47, "oxygens_on_one_Si": 2, "O_O_bonds": 0}, "structure_from_the_learned_potentials": {"cell_angstrom": [10.5, 10.5, 29.0], "elements": "Si O O O O Si Si O O O Si O Si O O Si Si O Si Si O O O O O O O Si O O Si O O O O O O O Si O Si Si O O Si O Si O O O O Si O O O O Si O O O Si O O Si O O Si O O Si Si Si O Hf Hf O O O O O O O O Hf O Hf O O O O O Hf O Hf O Hf O O O O O Hf Hf O O Hf Hf O O O O O Hf Hf O O O O Hf Hf O O O O Hf Hf O O O O Hf Hf O O Hf Hf O Hf Hf O O O Hf O Cs O Cs O Cs Cs", "tags": "000001011011011100101010101100101100001101100101011011011110000110100100221222121111112221212121122121112212111222111122122112111222222112212211111111", "positions_angstrom": [[2.89, 8.423, 6.031], [7.888, 6.806, 6.379], [8.286, 2.009, 7.358], [9.665, 8.575, 5.883], [4.387, 8.602, 5.456], [8.827, 1.22, 13.487], [6.776, 9.222, 8.913], [4.265, 3.477, 9.932], [0.222, 4.653, 12.66], [8.072, 8.752, 8.049], [0.155, 9.711, 12.385], [0.316, 5.872, 10.383], [1.938, 3.24, 7.098], [7.276, 0.029, 9.704], [8.563, 6.659, 13.977], [9.202, 5.667, 10.193], [1.843, 8.073, 8.572], [3.144, 2.26, 6.619], [8.353, 7.461, 12.627], [1.388, 6.0, 6.573], [6.22, 2.084, 10.82], [4.971, 0.527, 5.866], [1.691, 9.12, 12.611], [1.742, 9.541, 5.674], [8.798, 4.225, 10.843], [8.966, 5.626, 8.568], [8.427, 6.729, 11.106], [9.717, 3.544, 11.995], [0.643, 9.047, 8.031], [0.4, 2.81, 6.794], [0.598, 1.258, 10.276], [2.182, 4.626, 6.335], [4.144, 8.083, 11.903], [8.971, 2.838, 13.196], [7.006, 9.18, 5.621], [5.868, 2.868, 6.31], [1.496, 6.551, 8.104], [10.315, 5.756, 6.275], [2.535, 8.043, 11.73], [6.07, 8.219, 9.999], [8.16, 8.385, 6.454], [6.816, 0.617, 11.154], [8.035, 0.664, 12.158], [10.125, 0.452, 6.403], [8.85, 5.644, 6.944], [2.226, 1.602, 10.284], [0.329, 9.528, 6.493], [2.213, 8.178, 10.124], [4.987, 1.571, 8.37], [0.058, 2.427, 11.216], [2.051, 6.586, 12.261], [9.874, 1.693, 7.375], [0.288, 10.32, 10.882], [5.593, 10.199, 11.681], [2.157, 7.042, 5.596], [6.804, 8.03, 12.528], [5.654, 8.576, 11.579], [2.281, 4.221, 11.191], [9.547, 8.57, 12.414], [5.635, 9.435, 7.786], [4.702, 1.822, 6.777], [6.578, 3.609, 8.672], [3.113, 8.473, 7.648], [1.235, 5.367, 11.617], [10.271, 0.413, 13.417], [1.97, 3.516, 8.683], [2.684, 3.155, 10.073], [10.328, 1.296, 8.86], [8.047, 4.34, 6.48], [5.549, 2.628, 9.478], [7.188, 3.207, 7.202], [5.518, 9.542, 6.172], [3.438, 2.027, 21.717], [10.437, 0.557, 23.11], [3.307, 7.886, 19.047], [6.933, 2.027, 21.721], [5.183, 4.514, 23.486], [5.188, 6.956, 23.537], [5.155, 8.384, 19.899], [5.189, 9.764, 23.483], [8.001, 1.274, 14.799], [4.025, 4.415, 17.16], [8.626, 8.563, 19.854], [7.879, 7.47, 15.96], [7.022, 3.476, 17.831], [0.039, 4.325, 19.361], [10.434, 4.555, 21.529], [10.432, 7.278, 21.724], [10.443, 9.806, 21.525], [7.711, 0.738, 18.624], [1.69, 9.761, 23.48], [7.241, 4.664, 19.368], [3.435, 4.556, 21.531], [4.999, 6.133, 17.197], [10.436, 2.03, 21.723], [5.835, 1.908, 18.301], [1.468, 8.196, 19.834], [3.436, 7.276, 21.727], [8.684, 4.515, 23.485], [9.032, 5.756, 19.478], [6.94, 7.274, 21.718], [3.092, 0.652, 19.621], [10.127, 7.394, 18.988], [1.016, 5.877, 18.636], [1.69, 1.703, 23.533], [3.438, 0.557, 23.108], [3.532, 4.125, 19.143], [8.682, 6.959, 23.544], [6.603, 6.203, 18.377], [5.943, 1.031, 16.56], [8.808, 3.146, 19.907], [3.442, 9.801, 21.526], [6.936, 5.808, 23.113], [8.684, 3.145, 22.012], [5.347, 3.51, 19.863], [3.557, 7.474, 17.11], [6.206, 6.428, 15.648], [9.681, 0.39, 16.969], [6.935, 0.559, 23.112], [8.685, 8.394, 22.009], [5.34, 0.505, 19.657], [1.683, 4.511, 23.485], [8.69, 9.768, 23.477], [9.563, 7.367, 17.103], [7.755, 0.074, 16.435], [1.685, 8.392, 22.009], [3.711, 2.11, 18.401], [3.268, 9.766, 18.361], [7.056, 8.848, 17.433], [5.184, 1.708, 23.539], [5.185, 3.147, 22.011], [5.189, 8.393, 22.01], [1.68, 6.953, 23.539], [6.936, 9.804, 21.528], [10.431, 5.807, 23.115], [6.795, 9.478, 19.366], [1.789, 3.43, 19.938], [1.686, 3.145, 22.009], [3.433, 5.806, 23.116], [1.117, 0.808, 19.317], [8.684, 1.707, 23.539], [6.937, 4.552, 21.53], [9.857, 1.386, 18.618], [7.979, 9.142, 15.038], [4.941, 6.068, 8.154], [10.442, 3.082, 17.824], [6.27, 3.596, 14.781], [4.06, 6.01, 19.217], [2.633, 0.292, 15.866], [1.205, 5.509, 15.779]]}, "structure_after_r2SCAN": {"cell_angstrom": [10.5, 10.5, 29.0], "elements": "Si O O O O Si Si O O O Si O Si O O Si Si O Si Si O O O O O O O Si O O Si O O O O O O O Si O Si Si O O Si O Si O O O O Si O O O O Si O O O Si O O Si O O Si O O Si Si Si O Hf Hf O O O O O O O O Hf O Hf O O O O O Hf O Hf O Hf O O O O O Hf Hf O O Hf Hf O O O O O Hf Hf O O O O Hf Hf O O O O Hf Hf O O O O Hf Hf O O Hf Hf O Hf Hf O O O Hf O Cs O Cs O Cs Cs", "tags": "000001011011011100101010101100101100001101100101011011011110000110100100221222121111112221212121122121112212111222111122122112111222222112212211111111", "positions_angstrom": [[2.89, 8.423, 6.031], [7.888, 6.806, 6.379], [8.286, 2.009, 7.358], [9.665, 8.575, 5.883], [4.387, 8.602, 5.456], [8.837, 1.13, 13.405], [6.776, 9.222, 8.913], [4.244, 3.416, 9.943], [0.248, 4.588, 12.65], [8.072, 8.752, 8.049], [0.109, 9.62, 12.382], [0.309, 5.827, 10.378], [1.938, 3.24, 7.098], [7.243, 0.078, 9.619], [8.522, 6.143, 13.721], [9.18, 5.681, 10.22], [1.843, 8.073, 8.572], [3.144, 2.26, 6.619], [8.296, 7.347, 12.72], [1.388, 6.0, 6.573], [6.224, 2.083, 10.823], [4.971, 0.527, 5.866], [1.658, 9.07, 12.59], [1.742, 9.541, 5.674], [8.764, 4.244, 10.897], [8.966, 5.626, 8.568], [8.42, 6.811, 11.03], [9.662, 3.528, 12.056], [0.643, 9.047, 8.031], [0.4, 2.81, 6.794], [0.534, 1.223, 10.317], [2.182, 4.626, 6.335], [4.128, 8.148, 11.855], [8.986, 2.766, 13.28], [7.006, 9.18, 5.621], [5.868, 2.868, 6.31], [1.496, 6.551, 8.104], [10.315, 5.756, 6.275], [2.529, 8.022, 11.726], [6.061, 8.267, 10.008], [8.16, 8.385, 6.454], [6.89, 0.632, 11.107], [8.24, 0.731, 11.912], [10.125, 0.452, 6.403], [8.85, 5.644, 6.944], [2.169, 1.568, 10.289], [0.329, 9.528, 6.493], [2.214, 8.159, 10.111], [4.987, 1.571, 8.37], [-0.008, 2.414, 11.219], [2.088, 6.543, 12.206], [9.874, 1.693, 7.375], [0.236, 10.255, 10.87], [5.743, 10.198, 11.752], [2.157, 7.042, 5.596], [6.725, 7.848, 12.507], [5.671, 8.578, 11.613], [2.29, 4.201, 11.175], [9.517, 8.474, 12.508], [5.635, 9.435, 7.786], [4.702, 1.822, 6.777], [6.578, 3.609, 8.672], [3.113, 8.473, 7.648], [1.225, 5.329, 11.612], [10.296, 0.361, 13.385], [1.97, 3.516, 8.683], [2.653, 3.108, 10.082], [10.328, 1.296, 8.86], [8.047, 4.34, 6.48], [5.553, 2.618, 9.485], [7.188, 3.207, 7.202], [5.518, 9.542, 6.172], [3.212, 1.374, 21.314], [10.212, -0.097, 22.707], [3.122, 7.206, 18.673], [6.708, 1.373, 21.318], [4.957, 3.86, 23.084], [4.963, 6.302, 23.134], [4.964, 7.726, 19.491], [4.964, 9.11, 23.08], [7.8, 0.823, 14.504], [3.767, 3.765, 16.728], [8.403, 7.928, 19.457], [7.577, 6.787, 15.842], [6.778, 2.854, 17.421], [-0.165, 3.688, 18.988], [10.209, 3.901, 21.127], [10.206, 6.624, 21.321], [10.217, 9.152, 21.122], [7.484, 0.107, 18.215], [1.464, 9.107, 23.078], [7.023, 4.062, 18.934], [3.209, 3.902, 21.128], [4.773, 5.465, 16.758], [10.21, 1.376, 21.32], [5.611, 1.269, 17.928], [1.286, 7.555, 19.455], [3.21, 6.622, 21.324], [8.458, 3.861, 23.082], [8.823, 5.112, 19.111], [6.714, 6.62, 21.315], [2.874, -0.013, 19.265], [9.935, 6.763, 18.708], [0.872, 5.232, 18.332], [1.464, 1.049, 23.13], [3.213, -0.097, 22.705], [3.308, 3.48, 18.747], [8.456, 6.305, 23.142], [6.603, 5.593, 17.694], [5.717, 0.403, 16.169], [8.56, 2.516, 19.476], [3.216, 9.147, 21.123], [6.71, 5.154, 22.711], [8.458, 2.491, 21.609], [5.134, 2.868, 19.445], [3.33, 6.791, 16.725], [5.937, 5.813, 15.164], [9.46, -0.19, 16.566], [6.709, -0.095, 22.709], [8.46, 7.74, 21.606], [5.11, -0.13, 19.291], [1.458, 3.857, 23.082], [8.464, 9.114, 23.074], [9.37, 6.75, 16.831], [7.534, -0.549, 16.05], [1.459, 7.738, 21.606], [3.486, 1.471, 18.037], [3.069, 9.088, 18.011], [6.778, 8.256, 17.057], [4.958, 1.054, 23.137], [4.959, 2.493, 21.609], [4.963, 7.739, 21.608], [1.454, 6.299, 23.136], [6.71, 9.15, 21.126], [10.205, 5.153, 22.712], [6.567, 8.874, 19.022], [1.569, 2.761, 19.538], [1.461, 2.491, 21.607], [3.207, 5.152, 22.714], [0.894, 0.158, 18.86], [8.458, 1.053, 23.136], [6.711, 3.898, 21.127], [9.616, 0.779, 18.244], [7.837, 8.441, 14.741], [4.834, 6.067, 8.589], [10.232, 2.452, 17.429], [5.793, 2.893, 14.47], [4.037, 5.34, 18.783], [2.022, -0.07, 15.769], [0.989, 5.108, 15.525]]}, "run_times": ["melt and quench of 2 cells with the learned potential PET-MAD, 64 runs (150 atoms): 2,106 to 4,467 s each on 4 vCPUs (AMD EPYC, Intel Xeon).", "r²SCAN relaxation, 127 runs (150 atoms): 109 to 1,030 s each on 16 vCPUs (AMD EPYC, Intel Xeon).", "HSE06 single point, 4 runs (150 atoms): 405 to 669 s each on 16 vCPUs (AMD EPYC, Intel Xeon)."]}